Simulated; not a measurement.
{"film": "amorphous In–Ga–Zn oxide (In:Ga:Zn = 4:1:1)", "defect": "one added H", "series": "Added H atoms in amorphous In–Ga–Zn oxide (In:Ga:Zn = 4:1:1), from site to site", "method": "Plane-wave PAW DFT in our DFT code, at the one k-point (¼, ¼, ¼) and at the film's own fixed lattice. r²SCAN found the structures, with the middle of a smooth cutoff at 330 eV in the searches and then at 540 eV. HSE06, DD-PBE0 and HISS are single points at those structures, at 510 eV. DD-PBE0 has 1/ε∞ = 0.257 of exact exchange, by the film's calculated ε∞, and HISS is a double range-separated hybrid. An even number of electrons was relaxed without spin, and then tested for a lower magnetic state in r²SCAN, but in the hybrids only at saddles with a narrow gap. \"HSE06, relaxed\" is no single point, but has each structure converged again in HSE06. At each charge DFT relaxed starting structures about the site, and for a full shell that stayed there a learned potential proposed more. The lowest form at the site was taken, which needn't be the lowest in the cell. Where hops were searched, it then settled, step by step, into any lower minimum that it reaches with its electrons kept, either over less than 0.2 eV or, if that minimum is no hop away, by a way no higher than its lowest hop. Values are for the settled form unless they say otherwise. H was searched throughout one sphere, of radius 3.5 Å about an O, so its forms lie at different places. At +1 it's a hydroxyl. At −1 it was searched as H⁻ on metal, and separately as a hydroxyl beside two electrons that metals trap within 4.2 Å of the H, and a level takes the lower of those in each method unless it says otherwise. That second search mostly began by drawing two metals together as the O between them made way. It had no learned potential, hops or settling, so how fast its form arises is unknown, and charge 0 wasn't started from it. A hop moves an O or H by over 1.5 Å to another site, or changes what an H is bonded to. It keeps any trapped electrons at every minimum and saddle on its way, and in r²SCAN has a barrier back of at least 0.15 eV. Its barrier is r²SCAN's highest saddle over the start, with no zero-point energy or correction for images. Where it has several, those within 0.1 eV of that one were tested too, and some lower ones, as where its prefactor is large. Its rate adds the waiting time over any of them that lengthens the wait by a quarter or more in some method. An untested one may still be the slowest. A rate is along that one way, and counts no time in any minimum but the start. A hop's end may fall further. A single hop may be undone, so these aren't the activation energies of diffusion. Climbing-image nudged elastic bands (NEBs) ran towards the likeliest neighbouring minima. A saddle was sought at each hump, and any that converged was relaxed down both sides, until saddles, or NEBs with no hump, joined the two ends, or a few rounds had run. The lowest hops found are given, with each sort of end in turn. Rates are from harmonic transition-state theory with quantum modes and no thermal expansion, times Skodje and Truhlar's tunnelling factor for a parabolic barrier. A prefactor is one saddle's rate divided by exp(−barrier/kT), so it includes the zero-point energy, which the barrier leaves out. Every method's rate has r²SCAN's prefactor, in which any other mode within 15 cm⁻¹ of zero counts as 15. The modes are the whole cell's, at the lower cutoff. Structures and charges are r²SCAN's. In, Ga and Zn count as bonded to O within 2.65, 2.35 and 2.5 Å, and to H within 2.45, 2.2 and 2.25. A bond to O is broken or made if it passes that by 0.15 Å on both sides. Coordinates are in Å from the O, the vacant site, the H or the middle of two H.", "film's_making": "The film is modelled by 7 cubic, periodic and stoichiometric cells of 174 atoms, with no surface and no hydrogen of their own. A learned potential cooled each from a melt, at 10 K/ps from 1,900 to 700 K, at no pressure. 1 more of this film's cells was dropped for beginning to crystallise. r²SCAN relaxed the cells to zero pressure, though a cube keeps a shear stress of about 1 GPa, and aged them: it put a vacancy (neutral, and +2) or a proton at each O, or a hydride beside each metal atom, relaxed, undid that and relaxed again, and kept any form that was over 0.04 eV lower with no O–O or metal–metal bond. A wider search can still find lower ones. A sputtered or ALD film isn't made so, and its structure may differ.", "known_errors": "At 34 sites r²SCAN's search was repeated with twice the effort and another seed. Of their 50 lowest barriers, 37 stayed within 0.05 eV. The rest moved by a median of 24%, and three several-fold, mostly as the defect began in another form. At the full cutoff and with opposite finite differences, 12 hops' r²SCAN prefactors moved by 0.08 of a decade (root mean square; 20%), but the harmonic approximation itself wasn't tested. Converged again in cells eight times as large, in r²SCAN at the lower cutoff, 61 barriers moved by 0.10 eV (root mean square; 12% of their mean), and most where the defect rearranges the film widely. Nine more had saddles whose filled level lay over r²SCAN's conduction edge or within 0.3 eV of it, and at least four of those ionised. Even with their electrons kept at the defect, the nine fell by 25% on average (17% in HSE06 at those structures), and two by over 75%. At the same structures, 31 r²SCAN barriers differed in VASP by 0.05 eV (root mean square; 6%). Against the RPA at the same structures, 36 barriers of defects with H were on average 12% lower in r²SCAN, and 7 to 8% in HSE06 and DD-PBE0, while HISS's scattered by 12%. For 24 of bare vacancies, the root mean square difference was 5% in HSE06 and DD-PBE0, 10% in r²SCAN and 14% in HISS. ", "lab_check": "We found no measurement of single hops in a film, or of H⁻'s, so only H⁺'s long-range diffusion was tested. For H⁺ in crystalline In₂O₃, HSE06's diffusivity at 450 °C was 6 times the measured one, within our bar of 30 times, but its activation energy was 44% (0.21 eV) too high, which misses our bar of 25%. In amorphous InGaZnO₄, HSE06's diffusivity (a geometric mean of eight cells) was off from four measured ones by a factor of 12 (from the logarithms' root mean square), within the bar of 30, being about 12 times too low at 100 °C and 19 times too high at 400. Its activation energy was 54% (0.44 eV) over the slope through those four, which misses the bar of 25%, and the other methods' were 46 to 68% over. The search was widened after the first comparison, in which HSE06 had a factor of 14 and 61%. The four are from one study, by way of a later paper's figure, of films rich in H whose ratio we took to be 1:1:1, and don't lie on one line: deuterium's slope up to 200 °C is 0.89 eV, and H's from 300 °C is 1.29. In crystalline ZnO, where we set no bar as measured slopes disagree, HSE06's diffusivity at 300 °C was about 85 times two measured ones, which traps may lower. Models of films' anneals and transistors' drift that were built on like calculations have missed their tests against measurements.", "cell": {"atoms": "In48 Ga12 Zn12 O102", "side_Å": 13.17, "film's_density_g/cm³": 6.37}, "site": "cell 5, site 103, an O that was chosen at random, apart from its cell's others", "charges": [{"charge": "+1", "start": {"hydrogen_is": "a hydroxyl", "hydrogen": [{"nearest_O_Å": 0.976, "next_O_Å": 1.97, "between_those_O_Å": 2.89, "nearest_O's_metals": "In at 2.09 Å (6 O), In at 2.19 Å (5 O)", "Bader_charge_e": 0.6}]}, "search": "14 relaxations at neighbouring places, 45 NEBs and 64 saddles", "hops": [{"hop": "the proton moves to another O", "saddles_on_the_way": 2, "H_moves_Å": [1.74], "film's_change": {"furthest_move": "O by 1.09 Å", "move_over_0.5_Å": "1 O and 1 Zn", "bonds_broken": "1 In–O and 1 Zn–O", "bonds_made": "2 In–O, 1 Ga–O and 1 Zn–O"}, "saddle": {"its_unstable_mode_moves_most": "H", "hydrogen": [{"nearest_O_Å": 1.142, "next_O_Å": 1.35, "between_those_O_Å": 2.4, "nearest_O's_metals": "Ga at 2.04 Å (5 O), In at 2.22 Å (5 O), In at 2.24 Å (6 O)", "Bader_charge_e": 0.6}], "atoms_within_3.5_Å_of_the_moving_H_xyz": "H 0.00 0.00 0.00; O 0.71 -0.81 0.37; O -0.56 1.21 0.18; In 1.25 1.04 1.47; In -1.01 -2.03 1.15; Zn 0.34 2.39 -1.15; O 0.49 1.22 -2.61; O -2.33 -0.51 1.79; Ga 1.74 -2.38 -0.41; In -2.56 1.32 0.81; O -2.04 -2.40 -0.59; O 1.76 2.68 0.21; In 1.12 -0.76 -2.92; O 0.57 -2.55 -1.92; O 0.14 0.94 3.26", "imaginary_wavenumber_cm⁻¹": 803}, "end": {"hydrogen_is": "a hydroxyl", "hydrogen": [{"nearest_O_Å": 0.976, "next_O_Å": 2.25, "between_those_O_Å": 2.8, "nearest_O's_metals": "Ga at 2.17 Å (6 O), In at 2.27 Å (5 O), In at 2.29 Å (6 O)", "Bader_charge_e": 0.58}]}, "end_over_the_start_eV": {"r²SCAN": 0.6, "HSE06": 0.66, "DD-PBE0": 0.66, "HISS": 0.73, "HSE06, relaxed": 0.67}, "barrier_eV": {"r²SCAN": 0.77, "HSE06": 0.84, "DD-PBE0": 0.86, "HISS": 1.0, "HSE06, relaxed": 0.85}, "barrier's_range_across_methods": {"eV": 0.23, "percent_of_their_mean": 27}, "zero-point_change_eV": -0.1, "rates": {"100 °C": {"prefactor_THz": 12.0, "log10_of_the_rate_per_second": {"r²SCAN": 2.7, "HSE06": 1.7, "DD-PBE0": 1.5, "HISS": -0.5, "HSE06, relaxed": 1.6}, "range_in_decades": 3.2, "H's_rate_over_D's": 3.6}, "250 °C": {"prefactor_THz": 4.0, "log10_of_the_rate_per_second": {"r²SCAN": 5.2, "HSE06": 4.5, "DD-PBE0": 4.4, "HISS": 2.9, "HSE06, relaxed": 4.4}, "range_in_decades": 2.3, "H's_rate_over_D's": 2.6}, "400 °C": {"prefactor_THz": 2.3, "log10_of_the_rate_per_second": {"r²SCAN": 6.6, "HSE06": 6.0, "DD-PBE0": 5.9, "HISS": 4.9, "HSE06, relaxed": 6.0}, "range_in_decades": 1.8, "H's_rate_over_D's": 2.2}}}, {"hop": "the proton moves to another O", "saddles_on_the_way": 2, "H_moves_Å": [1.18], "film's_change": {"furthest_move": "O by 1.10 Å", "move_over_0.5_Å": "1 O and 1 Zn", "bonds_broken": "1 In–O and 1 Zn–O", "bonds_made": "2 In–O, 1 Ga–O and 1 Zn–O"}, "saddle": {"its_unstable_mode_moves_most": "H", "hydrogen": [{"nearest_O_Å": 1.151, "next_O_Å": 1.36, "between_those_O_Å": 2.41, "nearest_O's_metals": "Zn at 1.98 Å (4 O), In at 2.17 Å (5 O), In at 2.22 Å (5 O)", "Bader_charge_e": 0.61}], "atoms_within_3.5_Å_of_the_moving_H_xyz": "H 0.00 0.00 0.00; O 0.55 0.14 -1.00; O -0.31 0.52 1.22; Zn 0.75 1.82 0.03; O 1.22 -1.75 1.66; In 1.56 -1.67 -1.64; In -0.91 0.56 -2.63; In 1.50 0.13 2.49; O -1.42 -1.40 -2.20; In -2.24 0.55 2.01; O 2.08 1.90 1.42; O -2.24 1.86 -1.68; O -3.30 -0.62 0.36", "imaginary_wavenumber_cm⁻¹": 857}, "end": {"hydrogen_is": "a hydroxyl", "hydrogen": [{"nearest_O_Å": 0.981, "next_O_Å": 2.18, "between_those_O_Å": 2.8, "nearest_O's_metals": "Zn at 2.01 Å (4 O), In at 2.22 Å (5 O), In at 2.29 Å (5 O)", "Bader_charge_e": 0.6}]}, "end_over_the_start_eV": {"r²SCAN": 0.79, "HSE06": 0.8, "DD-PBE0": 0.8, "HISS": 0.81, "HSE06, relaxed": 0.81}, "barrier_eV": {"r²SCAN": 0.95, "HSE06": 0.98, "DD-PBE0": 0.98, "HISS": 1.07, "HSE06, relaxed": 0.98}, "barrier's_range_across_methods": {"eV": 0.12, "percent_of_their_mean": 13}, "zero-point_change_eV": -0.08, "rates": {"100 °C": {"prefactor_THz": 4.8, "log10_of_the_rate_per_second": {"r²SCAN": -0.1, "HSE06": -0.5, "DD-PBE0": -0.6, "HISS": -1.8, "HSE06, relaxed": -0.6}, "range_in_decades": 1.7, "H's_rate_over_D's": 3.8}, "250 °C": {"prefactor_THz": 1.7, "log10_of_the_rate_per_second": {"r²SCAN": 3.1, "HSE06": 2.8, "DD-PBE0": 2.7, "HISS": 1.9, "HSE06, relaxed": 2.7}, "range_in_decades": 1.2, "H's_rate_over_D's": 2.7}, "400 °C": {"prefactor_THz": 0.97, "log10_of_the_rate_per_second": {"r²SCAN": 4.9, "HSE06": 4.7, "DD-PBE0": 4.6, "HISS": 4.0, "HSE06, relaxed": 4.6}, "range_in_decades": 0.9, "H's_rate_over_D's": 2.2}}}, {"hop": "the proton moves to another O", "saddles_on_the_way": 3, "H_moves_Å": [3.43], "film's_change": {"furthest_move": "O by 1.10 Å", "move_over_0.5_Å": "2 O and 1 Zn", "bonds_broken": "1 In–O and 1 Zn–O", "bonds_made": "2 In–O, 1 Ga–O and 1 Zn–O"}, "saddle": {"its_unstable_mode_moves_most": "H", "hydrogen": [{"nearest_O_Å": 1.13, "next_O_Å": 1.32, "between_those_O_Å": 2.42, "nearest_O's_metals": "Ga at 1.90 Å (4 O), Zn at 2.09 Å (4 O), In at 2.42 Å (6 O)", "Bader_charge_e": 0.61}], "atoms_within_3.5_Å_of_the_moving_H_xyz": "H 0.00 0.00 0.00; O 0.44 -0.18 1.02; O -0.19 0.45 -1.23; In 2.05 -0.28 -0.78; Zn -0.41 1.67 1.47; O -1.95 -1.57 -0.15; In -2.26 0.29 -1.06; Ga 0.73 -1.82 1.92; O 1.32 -2.00 -1.63; O -2.25 1.74 0.66; In -0.47 -2.88 -0.90; Zn 0.62 1.24 -2.89; O 2.25 1.59 -1.77; O 0.89 3.06 1.09; O 3.39 0.53 0.58", "imaginary_wavenumber_cm⁻¹": 607}, "end": {"hydrogen_is": "a hydroxyl", "hydrogen": [{"nearest_O_Å": 1.031, "next_O_Å": 1.54, "between_those_O_Å": 2.57, "nearest_O's_metals": "Ga at 1.95 Å (4 O), Zn at 2.19 Å (4 O), In at 2.32 Å (5 O)", "Bader_charge_e": 0.62}]}, "end_over_the_start_eV": {"r²SCAN": 0.46, "HSE06": 0.54, "DD-PBE0": 0.55, "HISS": 0.66, "HSE06, relaxed": 0.55}, "barrier_eV": {"r²SCAN": 1.06, "HSE06": 1.14, "DD-PBE0": 1.15, "HISS": 1.31, "HSE06, relaxed": 1.15}, "barrier's_range_across_methods": {"eV": 0.25, "percent_of_their_mean": 21}, "zero-point_change_eV": -0.11, "rates": {"100 °C": {"prefactor_THz": 16.0, "log10_of_the_rate_per_second": {"r²SCAN": -1.1, "HSE06": -2.2, "DD-PBE0": -2.4, "HISS": -4.4, "HSE06, relaxed": -2.3}, "range_in_decades": 3.3, "H's_rate_over_D's": 3.5}, "250 °C": {"prefactor_THz": 5.2, "log10_of_the_rate_per_second": {"r²SCAN": 2.5, "HSE06": 1.7, "DD-PBE0": 1.6, "HISS": 0.1, "HSE06, relaxed": 1.6}, "range_in_decades": 2.4, "H's_rate_over_D's": 2.5}, "400 °C": {"prefactor_THz": 2.9, "log10_of_the_rate_per_second": {"r²SCAN": 4.5, "HSE06": 3.9, "DD-PBE0": 3.8, "HISS": 2.7, "HSE06, relaxed": 3.8}, "range_in_decades": 1.8, "H's_rate_over_D's": 2.1}}}]}, {"charge": "−1", "start": {"hydrogen_is": "H on metal", "hydrogen": [{"nearest_O_Å": 2.58, "its_metals": "Zn at 1.73 Å (3 O), In at 1.92 Å (5 O)", "Bader_charge_e": -0.45}]}, "search": "22 relaxations at neighbouring places, 13 NEBs and 20 saddles", "ionising": "It can give electrons to the conduction band, as it becomes a hydroxyl. In r²SCAN the lowest such way found has its top 1.02 eV over the start. That is only an upper bound, and has no rate, since the band lies well over its true edge at this k-point.", "hops": [{"hop": "H moves among the metals", "saddles_on_the_way": 1, "H_moves_Å": [2.92], "film's_change": {"furthest_move": "O by 1.30 Å", "move_over_0.5_Å": "3 O", "bonds_broken": "3 In–O and 1 Zn–O", "bonds_made": "2 In–O and 1 Zn–O"}, "saddle": {"its_unstable_mode_moves_most": "H", "hydrogen": [{"nearest_O_Å": 2.424, "its_metals": "Zn at 1.65 Å (4 O), In at 2.26 Å (5 O)", "Bader_charge_e": -0.44}], "atoms_within_3.5_Å_of_the_moving_H_xyz": "H 0.00 0.00 0.00; Zn 1.41 0.73 0.45; In 0.24 -0.04 -2.25; O -1.34 1.24 -1.59; O 2.22 -0.35 -1.05; In -1.26 -0.10 2.22; O -2.26 -1.33 0.56; O 0.69 0.58 2.56; Zn -0.95 2.64 0.08; O -0.14 -2.09 -1.90; O -2.20 1.42 1.14; O 1.00 2.74 0.43; In -2.95 0.24 -0.69", "imaginary_wavenumber_cm⁻¹": 115}, "end": {"hydrogen_is": "H on metal", "hydrogen": [{"nearest_O_Å": 2.573, "its_metals": "In at 1.79 Å (4 O), Zn at 1.84 Å (4 O)", "Bader_charge_e": -0.38}]}, "end_over_the_start_eV": {"r²SCAN": -0.31, "HSE06": -0.29, "DD-PBE0": -0.29, "HISS": -0.34, "HSE06, relaxed": -0.26}, "barrier_eV": {"r²SCAN": 0.32, "HSE06": 0.45, "DD-PBE0": 0.46, "HISS": 0.61, "HSE06, relaxed": 0.49}, "barrier's_range_across_methods": {"eV": 0.29, "percent_of_their_mean": 61}, "zero-point_change_eV": -0.08, "rates": {"100 °C": {"prefactor_THz": 110.0, "log10_of_the_rate_per_second": {"r²SCAN": 9.7, "HSE06": 8.0, "DD-PBE0": 7.8, "HISS": 5.8, "HSE06, relaxed": 7.4}, "range_in_decades": 3.9, "H's_rate_over_D's": 1.1}, "250 °C": {"prefactor_THz": 83.0, "log10_of_the_rate_per_second": {"r²SCAN": 10.8, "HSE06": 9.6, "DD-PBE0": 9.5, "HISS": 8.1, "HSE06, relaxed": 9.2}, "range_in_decades": 2.7, "H's_rate_over_D's": 1.1}, "400 °C": {"prefactor_THz": 74.0, "log10_of_the_rate_per_second": {"r²SCAN": 11.4, "HSE06": 10.5, "DD-PBE0": 10.4, "HISS": 9.3, "HSE06, relaxed": 10.2}, "range_in_decades": 2.1, "H's_rate_over_D's": 1.1}}}, {"hop": "H moves among the metals", "saddles_on_the_way": 1, "H_moves_Å": [2.37], "film's_change": {"furthest_move": "O by 1.70 Å", "move_over_0.5_Å": "2 O and 1 Zn", "bonds_broken": "2 In–O", "bonds_made": "1 In–O"}, "saddle": {"its_unstable_mode_moves_most": "H", "hydrogen": [{"nearest_O_Å": 2.416, "its_metals": "Zn at 1.73 Å (3 O), In at 2.32 Å (5 O)", "Bader_charge_e": -0.45}], "atoms_within_3.5_Å_of_the_moving_H_xyz": "H 0.00 0.00 0.00; Zn 0.46 1.65 -0.26; In 0.87 -1.13 -1.82; O 0.68 1.01 -2.08; O 0.96 -1.50 1.75; In 1.19 0.43 2.47; O -0.51 1.68 2.25; O 1.89 1.94 1.07; O -1.42 -1.07 -2.38; O 0.68 -3.00 -0.80; In -2.44 0.87 1.88; In -0.86 -2.50 2.15; In -1.12 0.99 -3.07; O -3.41 -0.41 0.18; Ga 1.83 -2.86 0.74", "imaginary_wavenumber_cm⁻¹": 274}, "end": {"hydrogen_is": "H on metal", "hydrogen": [{"nearest_O_Å": 2.704, "its_metals": "In at 1.77 Å (5 O), Zn at 2.15 Å (3 O)", "Bader_charge_e": -0.39}]}, "end_over_the_start_eV": {"r²SCAN": 0.13, "HSE06": 0.29, "DD-PBE0": 0.3, "HISS": 0.48, "HSE06, relaxed": 0.31}, "barrier_eV": {"r²SCAN": 0.71, "HSE06": 0.82, "DD-PBE0": 0.83, "HISS": 0.99, "HSE06, relaxed": 0.84}, "barrier's_range_across_methods": {"eV": 0.27, "percent_of_their_mean": 33}, "zero-point_change_eV": -0.08, "rates": {"100 °C": {"prefactor_THz": 180.0, "log10_of_the_rate_per_second": {"r²SCAN": 4.6, "HSE06": 3.2, "DD-PBE0": 3.1, "HISS": 0.9, "HSE06, relaxed": 2.9}, "range_in_decades": 3.7, "H's_rate_over_D's": 1.6}, "250 °C": {"prefactor_THz": 120.0, "log10_of_the_rate_per_second": {"r²SCAN": 7.2, "HSE06": 6.2, "DD-PBE0": 6.1, "HISS": 4.6, "HSE06, relaxed": 6.0}, "range_in_decades": 2.6, "H's_rate_over_D's": 1.4}, "400 °C": {"prefactor_THz": 100.0, "log10_of_the_rate_per_second": {"r²SCAN": 8.7, "HSE06": 7.9, "DD-PBE0": 7.8, "HISS": 6.6, "HSE06, relaxed": 7.7}, "range_in_decades": 2.1, "H's_rate_over_D's": 1.4}}}]}], "note_on_the_runs": "A run of rough relaxations has up to four, with the time of all and the steps of the longest.", "run_times": ["rough r²SCAN relaxations of a search, in our DFT code, 5 runs (175 atoms): 283 to 516 s each on 4 vCPUs (AMD EPYC).", "rough r²SCAN bands, with their saddles and descents, in our DFT code, 58 runs (175 atoms): 70 to 4,871 s each on 8 vCPUs (AMD EPYC, Intel Xeon).", "r²SCAN saddle search and single point, in our DFT code, 6 runs (175 atoms): 373 to 810 s each on 8 vCPUs (AMD EPYC, Intel Xeon).", "single points in HSE06, DD-PBE0, HISS, with the search for lower states, in our DFT code, 6 runs (175 atoms): 41 to 53 s each on one H100.", "HSE06 saddle search and single point, in our DFT code, 3 runs (175 atoms): 32 to 35 s each on one H100.", "r²SCAN relaxation and single point, in our DFT code, 5 runs (175 atoms): 180 to 582 s each on 8 vCPUs (AMD EPYC, Intel Xeon).", "HSE06 relaxation and single point, in our DFT code, 3 runs (175 atoms): 26 to 38 s each on one H100.", "the whole cell's rough r²SCAN force constants, by finite differences, in our DFT code, 4 runs (175 atoms): 196 to 226 s each on one H100.", "rough r²SCAN relaxations of a search, in our DFT code, 5 runs (175 atoms): 276 to 647 s each on 8 vCPUs (AMD EPYC).", "single points in HSE06, DD-PBE0, HISS, with the search for lower states, in our DFT code, 4 runs (175 atoms): 40 to 120 s each on one H200.", "HSE06 saddle search and single point, in our DFT code, 2 runs (175 atoms): 31 to 36 s each on one H200.", "HSE06 relaxation and single point, in our DFT code, 2 runs (175 atoms): 25 to 35 s each on one H200.", "the whole cell's rough r²SCAN force constants, by finite differences, in our DFT code, 3 runs (175 atoms): 180 to 230 s each on one H200."]}